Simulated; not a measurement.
{"formula": "Ba8In2Bi", "space_group": "C2/m", "property": "Bader charges", "method": {"name": "r²SCAN, with Bader's analysis of the density", "program": "our DFT code", "known_error": "In our tests on over 100 crystals, our DFT code's and VASP's mean charges of an element differed by 0.01 e in the median, and by about 0.3 e at most, in perchlorates, where our DFT code's match a calculation with all the electrons."}, "notes": ["Sites are numbered by element in the order of the structure's list, and are given only where an element's atoms differ by 0.05 e or more.", "A Bader charge is not an oxidation state: in a salt it's usually smaller, and in an alloy it also counts how the atoms share the space.", "Our own script averages the atoms' charges, and gives any maximum of the density on a bond between two like atoms of a non-metal or metalloid to those atoms.", "The values leave out spin–orbit coupling."], "caution": "Some of these results are doubtful; see the notes after them.", "structure": {"cell": {"a": 21.949, "b": 6.012, "c": 8.46, "beta": 107.76}, "sites": [["Ba", "4i", 0.0965, 0, 0.441], ["Ba", "4i", 0.1664, 0, 0.9645], ["Ba", "4i", 0.2905, 0, 0.6842], ["Ba", "4i", 0.4703, 0, 0.2098], ["In", "4i", 0.3186, 0, 0.2962], ["Bi", "2a", 0, 0, 0]], "relaxed_in": "r²SCAN", "starting_structure": "a calculated one from the Alexandria database"}, "values": {"mean_charges_e": null}, "ground_state": {"method": "r²SCAN", "program": "our DFT code", "energy_above_hull_meV_per_atom": 36, "magnetic_order": "ferrimagnetic", "kind_of_order_is_decided_in_this_method": false}, "notes_on_the_results": {"notes": ["A run for this analysis departs from the ground state's: a moment differs by 0.90 μB. So one of the two isn't converged, or they are in different states. For that reason its figures, which follow, don't count as the crystal's values.", "Bader charges, in e, as each element's mean: Ba +0.86, In −2.35 and Bi −2.17.", "Where an element's atoms differ, their charges by site are: Ba1 +0.73, Ba2 +0.98, Ba3 +0.80 and Ba4 +0.92.", "The atoms' regions have mean volumes, in Å³, of: Ba 40.8, In 68.0 and Bi 69.0.", "The remaining notes are on the crystal's structure and ground state.", "The magnetic order is undecided, since a rougher run with opposed spins, which are slight within the atomic spheres, ended near or below parallel spins and wasn't followed up. DFT often gives a metal weak moments that the real one lacks, so this one's may not be real."]}, "run_times": {"this_property": ["Our DFT code, r²SCAN single point with Bader charges (11 atoms, 200 k-points, spin-polarised): 11 min on 16 vCPUs (AMD EPYC)."]}}